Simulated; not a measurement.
{"formula": "TiFe2", "space_group": "P6_3/mmc", "property": "surface energy and work function", "of": {"face": "(1 0 -1 1)", "termination": "half a plane of Fe, with TiFe at 0.36 Å beneath it as cut"}, "method": {"name": "r²SCAN on a slab", "program": "dft", "known_error": "In our r²SCAN tests on four faces of Fe and Ni, work functions were 0.25 to 1.0 eV too low, and Fe's mean surface energy matched measurement; other magnets' are untested."}, "notes": ["The slab was started in the crystal's magnetic order, and no other was tried at the face.", "The surface stress is rough: in our test on one face of a metal, it went from 0.8 to 1.9 N/m with the mesh and the thickness.", "The moments are sizes, for each element's outermost atoms, however deep those lie. Each is within a sphere whose radius is about 0.4 of its atom's shortest bond, so a change in that bond at the face changes the value by that alone.", "The cut leaves half of one plane on each side, and a face that ends in a whole plane can have very different values.", "The slab is bare and stoichiometric. A learned potential (PET-OMat) chose its cut and starting positions, from which r²SCAN relaxed it. A reconstruction may have been missed, and no other thickness was tried.", "The remaining notes are on the crystal's structure and ground state.", "A real form can lie above another if it is made at high pressure or temperature. DFT can also misrank two forms, as r²SCAN puts rutile above anatase, and hcp Co above bcc.", "r²SCAN puts the magnetic metals Cr, Fe and Co too low in energy beside many of their compounds, so one that has been made can seem unstable, most of all where that element is among its competing phases.", "r²SCAN can give a metal moments that are too large, or that the real one lacks, and can choose the wrong order."], "values": {"surface_energy_J_per_m2": 2.71, "work_function_eV": 3.59, "tensile_surface_stress_averaged_over_directions_N_per_m": 1.6, "outer_atoms_move_out_from_slab_middle_A": {"Fe": -0.11}, "moment_within_spheres_of_topmost_atoms_μB": {"Fe": 2.91, "Ti": 1.45}, "their_moment_within_spheres_in_the_crystal_μB": {"Fe": 2.56, "Ti": 1.03}}, "structure": {"cell": {"a": 4.844, "c": 7.852}, "sites": [["Ti", "4f", "1/3", "2/3", 0.0604], ["Fe", "2a", 0, 0, 0], ["Fe", "6h", 0.8311, 0.6622, 0.25]], "relaxed_in": "r²SCAN", "starting_structure": "a measured one from the Crystallography Open Database", "slab": {"atoms": 72, "thickness_A": 11.1, "surface_cell": {"a": 4.84, "b": 17.8, "gamma": 90.0}}}, "ground_state": {"method": "r²SCAN", "program": "dft", "energy_above_hull_meV_per_atom": 7, "magnetic_order": "ferrimagnetic"}, "notes_on_the_results": {"notes": ["The cut breaks 39.4 Ti–Fe (2.84 Å), 20.9 Fe–Fe (2.42 to 2.45 Å) and 11.6 Ti–Ti (2.95 to 2.98 Å) bonds per nm², for the two new faces together.", "Another cut of this face gives 2.66 J/m², as the mean of its two sides.", "The remaining notes are on the crystal's structure and ground state.", "The crystal lies 7 meV per atom above another structure of this formula, one built by analogy in space group Fd-3m."]}, "run_times": {"this_property": ["The learned potential PET-OMat, first guess at the structure, which DFT may not use (12 atoms): 11 s on 4 vCPUs (Intel Xeon).", "The learned potential PET-OMat, screening and relaxations of candidate slabs, 3 runs (at most 96 atoms): from 52 s (1 face) to 2.0 min (12 faces) on 16 vCPUs (Intel Xeon), summing to 4.0 min.", "r²SCAN relaxation in a fixed cell (36 atoms, 40 k-points, spin-polarised, cell with vacuum, 5 steps): 5 s on one H100 GPU.", "r²SCAN relaxation in a fixed cell, 5 runs (spin-polarised, cell with vacuum): from 43 s (24 atoms, 64 k-points, 4 steps) to 10 min (72 atoms, 24 k-points, 7 steps) on 16 vCPUs, summing to 18 min.", "r²SCAN single point, 11 runs (spin-polarised): from 9 s (12 atoms, 1,296 k-points) to 6.8 min (72 atoms, 48 k-points, cell with vacuum) on 16 vCPUs, summing to 26 min.", "Together these used 13 vCPU-hours and 5 s of an H100.", "These runs were for 6 cuts of its faces together."]}}